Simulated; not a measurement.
{"title": "The binding of Ru–O pairs in fcc-Co", "host": {"structure": "face-centred cubic", "space_group": "Fm-3m (225)", "sites_in_the_supercell": 108, "its_shortest_side_Å": 10.5}, "method": "Plane-wave PAW DFT in VASP 6.6.1, at 0 K and with no zero-point energy, in one periodic supercell of the ideal crystal. The learned potential PET-MAD proposed starts, and r²SCAN relaxed them. PBEsol and RPBE are single points on those structures, scaled to each one's own volume, and might themselves prefer others. All three share r²SCAN's corrections for a denser k-mesh and for elastic images. Relaxations were at a fixed lattice, at 420 eV on a 2×2×2 shifted mesh. The pairs' began shaken, and any symmetry that they nearly ended with was then made exact. The guests' values are from final single points at 500 eV, on a 4×4×4 shifted mesh, with Gaussian smearing of 0.2 eV extrapolated to none. The denser mesh is 6×6×6 shifted, with r²SCAN's density held, so VASP warns of its stress and forces, which aren't used. The potential relaxed 33 placings of the pair, and r²SCAN 4 of those: the nearest few, and the potential's lowest. So a lower form, or a bound one further apart, can have been missed. Of the forms that the potential's lowest led to, 1 lay over 0.12 eV above r²SCAN's lowest at the relaxations' settings, and went no further. Sites are compared without the correction for images, with a replaced atom going to the bulk. The host is ferromagnetic, and a negative moment is opposed to it. Alone, Ru started with a moment each way. In a pair, each moment started the way that was lower alone.", "definitions": "A binding energy is the total energy of the two lone guests' cells, less that of the pair's cell and the perfect one, so it's positive where they attract. It's corrected for each cell's elastic energy with its periodic images, by point dipoles in an anisotropic continuum, from r²SCAN's stresses and stiffness in all three methods. Each guest is on the site that r²SCAN found lowest for it alone, of those listed as tried, and may shift in a pair. Only the lowest place of each sort is given, and another, such as a second kind of void, can lie within 0.03 eV. The host lacks only the atoms that the guests replace. No further vacancy, antisite or third guest takes part, and nothing precipitates, though any of those may lie far lower. Spins are collinear, with no spin–orbit coupling. A relaxation volume is that by which the free crystal would swell, and a moment is that in the atom's own sphere. A guest's neighbours are the host's atoms up to 0.35 Å beyond its nearest. A lone guest's offset of under 0.1 Å from its site may only be left from a shaken start.", "lab_check": "Pairs of a substitutional and an interstitial guest missed our mark against measurements. For O with Ti, V and Ta in Nb, r²SCAN binds too weakly by 0.19, 0.14 and 0.24 eV (27, 25 and 80%), so its mean error is 37% of their mean binding, where the mark was 30%. The signs and the order are right. Those measurements (Lauf and Altstetter, Acta Metall. 27, 1979) rest on a model of trapping in alloys of a few per cent. No other host, and no interstitial but O, was checked.", "known_errors": "The cell's size is probably the largest error. Going from 108 to 256 atoms moved r²SCAN's binding energy of the closest pair by 0.004 eV (2%) for Al–Al in Cu and 0.005 (10%) for Cu–Cu in Al, but by 0.08 (48%) for Ti–O in Al, whose greatest fell by 0.06 (60%). So one of under about 0.1 eV may be the cell's, even where the methods agree. Relaxing at the coarser settings can leave 0.02 eV, which is 20% of a weak binding of 0.1 eV. In five cases, denser meshes moved r²SCAN's by up to 0.024 eV (at most 14% of a case's largest), and the other two methods', with the shared correction, by up to 0.04 (at most 42%). In two, a higher cutoff with harder datasets moved them by up to 0.008 eV (5%). Those tests moved a lone guest's relaxation volume by up to 1.3 Å³ (20%). A harder search with the same potential, from another seed, found no lower pair in 6 of 6 cases. All these tests were in Al or Cu, but for one of the self-consistent mesh in Mo. Halving the smearing moves a binding energy by 0.005 eV on average (5% of a weak one), and by up to 0.025. No second code has repeated these values.", "host's_volume_per_atom_Å³": {"r²SCAN": 10.84, "PBEsol": 10.37, "RPBE": 11.2}, "lone_guests_in_r²SCAN": {"Ru": {"site": "in place of Co", "neighbours_Å": "12 Co at 2.53", "off_its_site_Å": 0.0, "Bader_charge": -0.33, "moment_μB": 1.26, "relaxation_volume_Å³": 4.7, "principal_elastic_dipoles_eV": [6.1, 6.1, 6.1]}, "O": {"site": "between the sites", "other_sites_tried_eV_above_it": {"off-centre in a vacancy of Co": 0.71}, "neighbours_Å": "6 Co at 1.93", "Bader_charge": -1.16, "moment_μB": 0.17, "relaxation_volume_Å³": 9.8, "principal_elastic_dipoles_eV": [12.8, 12.8, 12.8]}}, "pairs": [{"distance_Å": 2.03, "binding_energy_eV": {"r²SCAN": -0.274, "PBEsol": -0.111, "RPBE": -0.195}, "of_which_the_corrections_eV": {"for_images": 0.022, "to_the_densest_mesh": 0.011}, "r²SCAN": {"shared_neighbours": 4, "change_in_relaxation_volume_Å³": 0.0, "host's_largest_move_Å": 0.24, "Ru": {"neighbours_Å": "4 Co at 2.46, 4 Co at 2.55, 4 Co at 2.73", "off_its_site_Å": 0.16, "Bader_charge": -0.11, "moment_μB": 1.18}, "O": {"neighbours_Å": "1 Co at 1.88, 4 Co at 1.94", "Bader_charge": -1.14, "moment_μB": 0.15}}}, {"distance_Å": 3.07, "binding_energy_eV": {"r²SCAN": 0.005, "PBEsol": -0.045, "RPBE": -0.046}, "of_which_the_corrections_eV": {"for_images": 0.022, "to_the_densest_mesh": 0.013}, "r²SCAN": {"shared_neighbours": 3, "change_in_relaxation_volume_Å³": 0.0, "host's_largest_move_Å": 0.18, "Ru": {"neighbours_Å": "3 Co at 2.50, 6 Co at 2.54, 3 Co at 2.57", "off_its_site_Å": 0.04, "Bader_charge": -0.32, "moment_μB": 1.3}, "O": {"neighbours_Å": "6 Co at 1.93", "Bader_charge": -1.16, "moment_μB": 0.18}}}, {"distance_Å": 3.97, "binding_energy_eV": {"r²SCAN": -0.004, "PBEsol": -0.002, "RPBE": -0.015}, "of_which_the_corrections_eV": {"for_images": 0.02, "to_the_densest_mesh": 0.013}, "r²SCAN": {"shared_neighbours": 1, "change_in_relaxation_volume_Å³": 0.1, "host's_largest_move_Å": 0.18, "Ru": {"neighbours_Å": "1 Co at 2.46, 1 Co at 2.51, 5 Co at 2.52, 1 Co at 2.53, 2 Co at 2.54, 2 Co at 2.55", "off_its_site_Å": 0.03, "Bader_charge": -0.33, "moment_μB": 1.25}, "O": {"neighbours_Å": "3 Co at 1.92, 3 Co at 1.93", "Bader_charge": -1.17, "moment_μB": 0.18}}}], "greatest_binding_energy_of_these_eV": {"r²SCAN": 0.005, "PBEsol": -0.002, "RPBE": -0.015}, "the_methods'_agreement": {"the_closest_form": "repels in r²SCAN, PBEsol and RPBE", "each_method's_lowest_form": "is within 0.02 eV of no binding in r²SCAN, PBEsol and RPBE", "methods_that_prefer_another_form_than_r²SCAN's_by_over_0.02_eV": ["PBEsol", "RPBE"]}, "atoms_near_r²SCAN's_lowest_pair_Å": "Ru 0.00 0.00 0.00; O 1.77 1.77 1.77; Co -0.15 1.81 1.81; Co 1.81 1.81 -0.15; Co 1.81 -0.15 1.81; Co 3.70 1.78 1.78; Co 1.78 3.70 1.78; Co 1.78 1.78 3.70; Co -1.77 -1.77 0.02; Co -1.77 0.02 -1.77; Co 0.02 -1.77 -1.77; Co -1.78 1.81 0.01; Co -1.78 0.01 1.81; Co 0.01 -1.78 1.81; Co 0.01 1.81 -1.78; Co 1.81 -1.78 0.01; Co 1.81 0.01 -1.78; Co 0.00 3.56 0.00; Co 0.00 0.00 3.56; Co 3.56 0.00 0.00; Co 3.56 3.56 3.56; Co 0.00 3.57 3.57; Co 3.57 3.57 0.00; Co 3.57 0.00 3.57", "doubts": ["r²SCAN overstates cobalt's moment, which may shift these energies. In this host it often binds close pairs with C or N far more strongly than the other two methods, by enough to change the sign."], "run_times": ["a reference's energy against its size, by r²SCAN in VASP (1 atoms): 170 s on 32 vCPUs (AMD EPYC).", "a reference's energy against its size, by PBEsol in VASP (1 atoms): 71 s on 32 vCPUs (AMD EPYC).", "a reference's energy against its size, by RPBE in VASP (1 atoms): 87 s on 32 vCPUs (AMD EPYC).", "a relaxation by r²SCAN at the quick settings, in VASP, 12 runs (108 to 109 atoms): 1,500 to 6,087 s each on 32 vCPUs (AMD EPYC, Intel Xeon).", "the strained host, for its stiffness, by r²SCAN in VASP, 6 runs (1 atoms): 1,172 to 3,256 s each on 32 vCPUs (AMD EPYC).", "tests of the perfect cell for a distortion and a moment, by r²SCAN in VASP (108 atoms): 7,159 s on 32 vCPUs (AMD EPYC).", "a single point by r²SCAN at the final settings, and on a denser mesh with its density held, in VASP, 8 runs (108 to 109 atoms): 2,373 to 26,576 s each on 32 vCPUs (AMD EPYC, Intel Xeon).", "a search with the learned potential PET-MAD, 6 runs: 27 to 94 s each on 8 vCPUs (AMD EPYC, Intel Xeon).", "a single point by PBEsol at the final settings, in VASP, 6 runs (108 to 109 atoms): 699 to 4,331 s each on 32 vCPUs (AMD EPYC, Intel Xeon).", "a single point by RPBE at the final settings, in VASP, 6 runs (108 to 109 atoms): 749 to 5,059 s each on 32 vCPUs (AMD EPYC, Intel Xeon)."]}